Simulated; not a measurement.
{"formula": "Fe5Al6", "space_group": "Immm", "property": "relaxed structure and formation energy", "method": {"name": "r²SCAN", "program": "dft", "known_error": "On magnetic metals in our tests, it missed measured formation enthalpies by 0.08 eV per atom and volumes by 2% on average. Its competing phases and elements may have used one too. Put on one zero, their energies agreed within 0.13 meV per atom in nine of ten, but about one magnetic run in fifty ended in another state."}, "notes": ["A learned potential took the relaxation's first steps, and DFT finished it. No distortion of lower symmetry was looked for, except any that an order of spins or orbitals brings, so the crystal may be unstable against one.", "The hull is built from a list of measured and predicted phases of these elements, in the same method. Most of those were relaxed by a learned potential and then loosely by DFT, which in a few left the potential's cell as it was.", "In our tests the cohesive energies of 22 transition metals missed by 0.4 eV per atom on average, and a compound carries its elements' errors in proportion.", "The states at the Fermi level are averaged over about 0.1 eV.", "A label such as Fe1 counts that element's sites, in the structure's order.", "The formation energy is relative to ferromagnetic bcc Fe and fcc Al.", "Our list of phases has no other structure of this formula, so none was compared.", "r²SCAN puts the magnetic metals Cr, Fe and Co too low in energy beside many of their compounds, so one that has been made can seem unstable, most of all where that element is among its competing phases. In our tests, the formation energies of CoSb, Co₂P, Zr₂Co, HfCo₂, FeGe, FeSi and Cr₃Si lay about 0.1 to 0.2 eV per atom above measured ones, but those of Pt's alloys with Cr or Fe (CrPt₃, FePt, FePt₃ and Fe₃Pt) lay about as far below.", "r²SCAN can give a metal moments that are too large, or that the real one lacks, and can choose the wrong order."], "caution": "Some of these results are doubtful; see the notes after them.", "structure": {"cell": {"a": 3.947, "b": 6.46, "c": 11.449}, "sites": [["Fe", "2a", 0, 0, 0], ["Fe", "4i", 0, 0, 0.3117], ["Fe", "4j", 0.5, 0, 0.1483], ["Al", "4h", 0, 0.2058, 0.5], ["Al", "8l", 0, 0.2752, 0.1626]], "relaxed_in": "r²SCAN", "before_relaxation": {"source": "a calculated one from the Alexandria database", "space_group": "Immm", "cell": {"a": 4.019, "b": 5.962, "c": 11.883}, "sites": [["Fe", "2a", 0, 0, 0], ["Fe", "4i", 0, 0, 0.3225], ["Fe", "4j", 0.5, 0, 0.1459], ["Al", "4h", 0, 0.2102, 0.5], ["Al", "8l", 0, 0.2701, 0.1658]]}}, "values": {"formation_energy_eV_per_atom": -0.201, "energy_above_hull_meV_per_atom": 48, "cohesive_energy_eV_per_atom": 4.28, "band_gap_eV": 0.0, "states_at_fermi_level_per_eV_per_atom": 0.4, "unenhanced_sommerfeld_coefficient_mJ_per_K2_per_mol_of_atoms": 0.94, "density_g_per_cm3": 5.02, "volume_Å3_per_atom": 13.27, "magnetic_order": "antiferromagnetic", "kind_of_order_is_decided_in_this_method": true, "net_moment_μB_per_formula_unit": 0.0, "dimensions_of_bonding": 3, "is_polar": false, "nearest_neighbours_Å": {"Fe–Al": 2.46}, "neighbours": {"Fe1": "8 Al (4 at 2.57 and 4 at 2.74 Å) and 4 Fe at 2.60 Å [cuboctahedron]", "Fe2": "8 Al (2 at 2.46, 4 at 2.47 and 2 at 2.53 Å) and 2 Fe at 2.72 Å", "Fe3": "8 Al (2 at 2.55, 2 at 2.61 and 4 at 2.66 Å) and 4 Fe (2 at 2.60 and 2 at 2.72 Å) [cuboctahedron]", "Al1": "6 Fe (2 at 2.53, 2 at 2.55 and 2 at 2.74 Å) and 5 Al (1 at 2.66 and 4 at 2.72 Å)", "Al2": "7 Fe at 2.46 to 2.66 Å and 5 Al (2 at 2.72, 2 at 2.83 and 1 at 2.90 Å)"}, "lowest_mixture_of_other_formulas": [{"formula": "Fe3Al4", "space_group": "C2/m", "share_of_atoms": 0.891, "formation_energy_eV_per_atom": -0.251, "structure_is_by_analogy": true}, {"formula": "Fe2Al", "space_group": "P-3m1", "share_of_atoms": 0.109, "formation_energy_eV_per_atom": -0.227, "structure_is_from": "Alexandria"}], "energy_above_that_mixture_meV_per_atom": 48}, "notes_on_the_results": {"notes": ["The relaxed crystal is itself among the listed phases, one from Alexandria.", "In its magnetic order, a distortion shifts atoms by up to 0.03 Å, which is averaged out in the structure that is given."]}, "run_times": {"relaxation_and_ground_state": ["The learned potential PET-OMat, first guess at the structure, which DFT may not use (11 atoms): 8 s on 4 vCPUs (Intel Xeon).", "r²SCAN single point, 29 runs: from 9 s (11 atoms, 243 k-points, light settings) to 49 s (22 atoms, 144 k-points, spin-polarised, light settings) on 4 vCPUs, summing to 10 min.", "r²SCAN single point, 16 runs (spin-polarised): from 9 s (22 atoms, 120 k-points, light settings) to 38 s (44 atoms, 100 k-points, light settings) on 16 vCPUs (AMD EPYC), summing to 4.3 min.", "r²SCAN relaxation, 2 runs (11 atoms, spin-polarised): 48 s (320 k-points, 9 steps) and 53 s (768 k-points, 5 steps) on 4 vCPUs (AMD EPYC).", "r²SCAN relaxation, 6 runs (spin-polarised): from 12 s (11 atoms, 240 k-points, 5 steps) to 30 s (11 atoms, 648 k-points, 5 steps) on 16 vCPUs, summing to 2.2 min.", "r²SCAN single point with band energies (22 atoms, 384 k-points, bands at 232 k-points, spin-polarised): 58 s on 16 vCPUs (AMD EPYC).", "Together these used 2.8 vCPU-hours."]}}